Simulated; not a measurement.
{"defect": "a vacancy of O", "place": "2.5 Å into the amorphous HfO₂ from interface 1, monolayer WSe₂ under amorphous HfO₂", "stack": "amorphous HfO₂ on monolayer WSe₂", "series": ["the O vacancy in a stack of amorphous HfO₂ on monolayer WSe₂, by its depth at interface 1, monolayer WSe₂ under amorphous HfO₂"], "model": "The clean cell has 210 atoms and is 13.2 × 11.4 Å in the plane. It repeats 6 Å of monolayer WSe₂ and 14 Å of amorphous HfO₂, with no vacuum. The periodic stack alternates unstrained monolayer WSe₂ with amorphous HfO₂, whose outermost O atoms are 12 Å apart, across van der Waals gaps. Two Se atoms have weak bonds, of 3.2 and 3.3 Å, to exposed Hf. The oxide's faces have 2.7 hydroxyl groups per nm². The oxide was melted and quenched alone, between flat walls, on the learned potential NEP89, and then annealed on the learned potential PET-MAD, while a restraint kept the film from polarising along the normal. This one was chosen from 8 that r²SCAN+rVV10 relaxed, by their energies, gaps, built-in fields and odd coordinations. r²SCAN+rVV10 aged it by keeping whichever of 126 local disturbances lowered it, and relaxed its atoms and its period. It is one model of many possible local structures.", "method": "Plane-wave PAW DFT in our DFT code, with waves that fade out about a cutoff of 510 eV and end at 561, the one k-point (¼, ¼, ¼) and 0.01 eV of Gaussian smearing. The meta-GGA r²SCAN and the screened hybrid HSE06 each relaxed all the atoms, at a fixed lattice. In this stack r²SCAN has rVV10 and HSE06 has D3(BJ), and the others have no dispersion. In the model that corrects for periodic images, the sheet has its bulk crystal's permittivities over one layer's spacing, and a further 0.6 Å of vacuum, with smoothed edges, parts it from the insulator on each side. That width was fitted to the far atoms' potentials in 58 charged states of such stacks with glasses, and in five with h-BN. The learned potential PET-MAD, which knows no charge, relaxed 36 starts near this site and proposed 6 forms. Rough neutral single points, and then the relaxed states' orbitals, suggested which charges could be stable with the Fermi level between about -1.6 and 3.2 eV on HSE06's scale below. No charge past ±4 was tried, nor past ±2 in a cell that differs from the clean one only by an O atom or an added H. r²SCAN relaxed the likeliest forms, and some that were built by rule, with the charge +2, +1 or 0. In each charge that it held, it also relaxed any new form among the lowest two that another learned potential found from those forms and 32 or more distortions. That search had two rounds, whose starts and forms are counted together, repeats included. The second had more and other distortions, and handed up to twice as many forms to r²SCAN. HSE06 relaxed the lowest of them and further starts, with the charge +2, +1 or 0. Each charge's lowest state was then solved again, in every functional, with a free spin and a search for lower electronic states. A charge counts only if it stays at the defect. Its periodic images are removed by this study's own solution of Komsa and Pasquarello's model, with a Gaussian charge and a fitted dipole between layers of calculated permittivity, lined up at the far atoms. As a check, HSE06 relaxed each state again in a cell of twice the area, without that search. A layer's band edges are calculated apart, in the same functional on a k-mesh, and lined up by the potential at its inner atoms. They are the bulk material's, and lack a thin layer's confinement, though a monolayer's are those of the lone sheet. A crystal's have r²SCAN's shift from spin–orbit coupling, which nothing else has, and a glass's lie in the tails of its bands. No energy has vibrations or temperature.", "known_errors": "Against 10 measured levels of dangling bonds at Si and SiC under SiO₂, HSE06 was 0.58 eV off on average (28% of the gap). That failed our check, as it did no better between like cases than predicting no change. On Si its +1/0 levels were on average 0.31 eV too low (28%), and its 0/−1 levels 0.13 eV too high (12%). On SiC those of a C adatom over a second-layer C, which may not be the measured centre, were 2.01 eV too high (62%). Against 46 measured levels of main-group defects in bulk crystals, placed in the middle of such stacks' channels, HSE06 gave a value for 43, and was 0.13 eV off on average (7% of the gap). That missed our marks, but beat predicting no change between like cases. Against 24 measured levels of transition metals placed likewise, HSE06 was 0.18 eV off on average (13% of the gap). That passed our check. Against 9 measured levels in insulators, which are less surely assigned, HSE06 gave a value for 7, and was 0.54 eV off on average (8% of the insulator's calculated gap), mostly too low. That missed our marks, but beat predicting no change between like cases. Against 36 measured valence offsets at insulators, HSE06 was 0.73 eV off on average (36% of their size), mostly too low. That missed our marks, but beat predicting no change between like cases. HSE06's isotropic hyperfine couplings were a median of 22% from 9 measured ones. That missed our marks, but beat predicting no change between like cases. A 4×4 k-mesh moved r²SCAN's formation energies of seven defects by up to 0.03 eV (about 1%) in a stack on Si that is 12 Å wide, and a Si vacancy's by 0.18 eV (about 5%) in one of 11 Å. The search for forms had one round unless the method says two, and it can miss a lower one, above all in a glass. After one round, a harder search put some charge over 0.1 eV lower in r²SCAN in 18 of 70 random defects, by 0.55 eV on average (19% of those formation energies) and up to 1.3. After two, a third round did so in 8 of 50 others, by 0.47 eV on average (23% of those formation energies) and up to 1.0. A state with fewer than two unpaired electrons had our DFT code's light search for lower electronic states, and its standard one lowered none of 180 such states. In 139 defects, VASP's r²SCAN levels on the same structures differed by 0.02 eV on average (0.8% of the first layer's HSE06 gap).", "notes": ["In HSE06's charge +2 every held start rebonded, so that the defect left the site at which it was made, or spread into the glass. A level to a charge that stayed includes that rearrangement, which needn't be undone when the carrier returns.", "No vacancy was annealed. An ionic glass can close up around an ionised one, so charge +2 may reach lower forms, which would raise its levels. In two bulk cells of amorphous IGZO, anneals gained 0.5 to 0.9 eV, though much of that may have been the glass's own ageing.", "The defect may have further levels in its own layer's wider gap, since a charge whose orbital lies in the bands of monolayer WSe₂ can't be kept on it here.", "At a level outside the gap of monolayer WSe₂, one of the two charges would in time give its carrier to those bands. It stays at the defect here, since this thin cell's gap is wider or its own atoms hold it.", "In the cell of twice the area, the stack rearranged far from the defect in charge +2, +1 and 0, so that gives no check."], "conventions": "Edges, levels and orbitals count from each functional's own valence edge of monolayer WSe₂, where that layer comes nearest to the defect. A formation energy has the Fermi level there, and exchanges atoms with O₂ molecules. Atoms keep their numbers in the clean stack. The near atoms' places count from the defect's centre, with z across the layers. Each is at its periodic image nearest that, so a bond may cross the cell's edge. An IAO charge is an atom's charge in our DFT code's intrinsic atomic orbitals. A distortion leaves out any shift of the whole sheet against the film.", "the_site_in_the_clean_stack_in_HSE06": {"atoms": [{"atom": "O185", "bonds_angstrom": ["Hf 2.011", "Hf 2.090", "Hf 2.182"], "bond_angles_degrees": [100.0, 109.1, 139.3], "iao_charge": -0.79}], "distances_between_its_neighbours_angstrom": [3.21, 3.48, 3.85]}, "band_edges_eV": {"HSE06": {"monolayer WSe₂": {"valence": 0.0, "conduction": 1.75}, "amorphous HfO₂": {"valence": -2.35, "conduction": 3.2}}, "HISS": {"monolayer WSe₂": {"valence": 0.0, "conduction": 1.82}, "amorphous HfO₂": {"valence": -2.89, "conduction": 3.47}}, "TASK": {"monolayer WSe₂": {"valence": 0.0, "conduction": 1.49}, "amorphous HfO₂": {"valence": -1.87, "conduction": 3.45}}, "r²SCAN": {"monolayer WSe₂": {"valence": 0.0, "conduction": 1.41}, "amorphous HfO₂": {"valence": -1.81, "conduction": 2.61}}}, "lowest held charges as the Fermi level rises through the gap of monolayer WSe₂": {"HSE06": ["+2"], "HISS": ["+2"], "TASK": ["+2"], "r²SCAN": ["+2"]}, "charge_transition_levels": [{"charges": "+2/+1", "eV": {"HSE06": 2.28, "HISS": 2.4, "TASK": 2.21, "r²SCAN": 1.99}, "against monolayer WSe₂": {"over the conduction edge": ["HSE06", "HISS", "TASK", "r²SCAN"]}, "in_HSE06": {"both_charges_can_be_the_lowest": false, "note": "The two charges differ in their bonds, so the distortion and any relaxation energy include that rebonding, which may have a barrier.", "from the edges of monolayer WSe₂, eV": {"over_valence": 2.28, "under_conduction": -0.53}, "from the edges of amorphous HfO₂, eV": {"over_valence": 4.64, "under_conduction": 0.92}, "at the fixed atoms of charge +1": {"vertical_level_eV": 0.2}}}, {"charges": "+2/0", "eV": {"HSE06": 1.91, "HISS": 2.02, "TASK": 1.96, "r²SCAN": 1.67}, "against monolayer WSe₂": {"over the conduction edge": ["HSE06", "HISS", "TASK", "r²SCAN"]}, "in_HSE06": {"both_charges_can_be_the_lowest": true, "note": "The two charges differ in their bonds, so the distortion and any relaxation energy include that rebonding, which may have a barrier.", "from the edges of monolayer WSe₂, eV": {"over_valence": 1.91, "under_conduction": -0.17}, "from the edges of amorphous HfO₂, eV": {"over_valence": 4.27, "under_conduction": 1.29}}}, {"charges": "+1/0", "eV": {"HSE06": 1.55, "HISS": 1.64, "TASK": 1.71, "r²SCAN": 1.34}, "against monolayer WSe₂": {"in the gap": ["HSE06", "HISS", "r²SCAN"], "over the conduction edge": ["TASK"]}, "in_HSE06": {"both_charges_can_be_the_lowest": false, "note": "The two charges differ in their bonds, so the distortion and any relaxation energy include that rebonding, which may have a barrier.", "from the edges of monolayer WSe₂, eV": {"over_valence": 1.55, "under_conduction": 0.2}, "from the edges of amorphous HfO₂, eV": {"over_valence": 3.9, "under_conduction": 1.65}, "at the fixed atoms of charge 0": {"vertical_level_eV": 0.54, "relaxation_energy_eV": 1.01}}}], "charge_states": [{"charge": "+2", "formation_energy_eV": {"HSE06": 2.64, "HISS": 2.58, "r²SCAN": 3.42}, "in_HSE06": {"net_spin_moment_mu_B": 0, "atoms": [{"atom": "Hf73", "bonds_angstrom": {"O132": 2.031, "O197": 2.04, "O193": 2.06, "O157": 2.072, "O173": 2.093, "O162": 2.147}, "iao_charge": 1.48, "iao_charge_in_the_clean_stack": 1.49}, {"atom": "Hf68", "bonds_angstrom": {"O113": 1.974, "O122": 2.046, "O128": 2.102, "O126": 2.129, "O162": 2.149, "O140": 2.25}, "iao_charge": 1.55, "iao_charge_in_the_clean_stack": 1.56}, {"atom": "Hf94", "bonds_angstrom": {"O150": 1.914, "O136": 1.964, "O132": 1.99, "O128": 2.067, "Se7": 3.231}, "iao_charge": 1.5, "iao_charge_in_the_clean_stack": 1.53}, {"atom": "Hf51", "bonds_angstrom": {"O195": 1.926, "O174": 2.084, "O189": 2.11, "O106": 2.132, "O139": 2.272, "O140": 2.289, "O126": 2.402}, "iao_charge": 1.56, "iao_charge_in_the_clean_stack": 1.57}, {"atom": "O122", "bonds_angstrom": {"Hf68": 2.046, "Hf86": 2.082, "Hf64": 2.161}, "bond_angles_degrees": [102.6, 110.6, 128.0], "iao_charge": -0.77, "iao_charge_in_the_clean_stack": -0.77}, {"atom": "Hf54", "bonds_angstrom": {"O114": 1.99, "O177": 2.058, "O191": 2.088, "O164": 2.13, "O127": 2.142, "O102": 2.232}, "iao_charge": 1.53, "iao_charge_in_the_clean_stack": 1.52}, {"atom": "O148", "bonds_angstrom": {"Hf75": 2.023, "Hf66": 2.073, "Hf92": 2.139}, "bond_angles_degrees": [99.9, 112.0, 146.9], "iao_charge": -0.77, "iao_charge_in_the_clean_stack": -0.78}, {"atom": "Hf64", "bonds_angstrom": {"O141": 2.02, "O162": 2.092, "O188": 2.13, "O122": 2.161, "O193": 2.167, "O159": 2.179}, "iao_charge": 1.66, "iao_charge_in_the_clean_stack": 1.61}], "distances_across_the_defect_angstrom": {"Hf73–Hf94": 3.34, "Hf68–Hf94": 3.7, "Hf73–Hf68": 4.0}, "new_bonds_angstrom": {"Hf64–O122": 2.16, "Hf73–O162": 2.15, "Hf91–O163": 2.35}, "broken_bonds_angstrom": {"Hf51–O122": 4.17, "Hf54–O148": 3.01, "Hf64–O101": 3.38, "Hf64–O109": 3.38, "Hf65–O178": 3.11, "Hf71–O141": 2.85, "Hf80–O163": 2.85, "Hf86–O162": 4.52, "Hf91–O140": 2.97}, "largest_move_of_a_host_atom_angstrom": {"within 5 Å": 2.08, "beyond": 0.52}, "included_correction_for_periodic_images_eV": 0.21, "near_atoms_angstrom": {"O162": [0.03, -0.81, 0.14], "Hf73": [1.79, 0.1, 0.97], "Hf94": [-0.15, 2.0, -0.97], "O128": [-1.92, 1.03, -0.55], "Hf68": [-2.09, -0.79, 0.49], "O132": [1.71, 1.43, -0.56], "Hf64": [0.44, -2.86, 0.18], "O113": [-1.72, -0.47, 2.41], "O136": [-0.23, 2.95, 0.75], "O173": [1.08, -0.63, 2.8], "O193": [2.21, -1.91, 1.0], "O122": [-1.65, -2.62, -0.31], "O157": [2.3, 1.75, 2.12], "O141": [0.05, -3.2, 2.14], "O197": [3.82, 0.2, 0.81], "O159": [2.26, -3.23, -0.96], "O126": [-4.0, 0.1, 0.76], "O152": [0.25, 2.2, 3.45], "O150": [-0.52, 3.74, -1.67], "Se7": [-0.67, 1.03, -4.01], "Hf82": [-1.63, 1.52, 3.58], "O140": [-3.64, -2.23, 1.25], "O188": [0.01, -4.68, -0.85], "Hf86": [-3.21, -3.95, 0.02], "Hf51": [-5.64, -1.6, 0.35], "O195": [-5.89, -0.47, -1.19], "O106": [-5.05, -3.44, -0.55], "O174": [5.78, -2.62, -0.07], "O127": [1.62, 0.26, 6.19], "O189": [-6.2, -0.47, 2.05], "O139": [-6.04, -3.03, 2.07], "Hf66": [4.34, -1.16, 5.89], "Hf75": [4.56, 2.72, 5.33], "O148": [4.54, 0.88, 6.17], "O102": [0.04, 1.45, 7.76], "Hf54": [2.22, 1.09, 8.07], "O177": [3.56, -0.47, 8.01], "O191": [2.1, 3.17, 7.97], "O114": [1.28, 0.33, 9.66], "Hf92": [5.4, 0.9, 8.13], "O164": [3.93, 1.95, 9.0]}}, "higher_forms_without_the_electronic_search": {"r²SCAN": [{"eV_higher": 0.44, "net_spin_moment_mu_B": 0, "new_bonds_angstrom": {"Hf64–O194": 2.25, "Hf73–O162": 2.41}, "broken_bonds_angstrom": {"Hf51–O122": 3.44, "Hf64–O109": 2.96, "Hf80–O194": 3.72, "Hf86–O162": 3.92, "Hf87–O132": 3.14}}]}}, {"charge": "+1", "formation_energy_eV": {"HSE06": 4.92, "HISS": 4.98, "r²SCAN": 5.4}, "in_HSE06": {"net_spin_moment_mu_B": 1, "atoms": [{"atom": "Hf73", "bonds_angstrom": {"O173": 2.036, "O193": 2.048, "O197": 2.114, "O132": 2.149, "O157": 2.171, "O162": 2.296}, "iao_charge": 1.36, "iao_charge_in_the_clean_stack": 1.49}, {"atom": "Hf68", "bonds_angstrom": {"O122": 1.949, "O113": 2.084, "O128": 2.092, "O162": 2.12, "O126": 2.176, "O140": 2.42}, "iao_charge": 1.48, "iao_charge_in_the_clean_stack": 1.56}, {"atom": "Hf94", "bonds_angstrom": {"O150": 1.958, "O136": 1.968, "O132": 2.023, "O128": 2.051, "Se7": 3.344}, "iao_charge": 1.39, "iao_charge_in_the_clean_stack": 1.53}, {"atom": "Hf51", "bonds_angstrom": {"O195": 1.922, "O174": 2.053, "O106": 2.107, "O189": 2.11, "O140": 2.272, "O139": 2.299, "O126": 2.632}, "iao_charge": 1.57, "iao_charge_in_the_clean_stack": 1.57}, {"atom": "O122", "bonds_angstrom": {"Hf68": 1.949, "Hf86": 1.952}, "bond_angles_degrees": [114.8], "iao_charge": -0.73, "iao_charge_in_the_clean_stack": -0.77}, {"atom": "Hf65", "bonds_angstrom": {"O190": 1.919, "O144": 2.035, "O125": 2.058, "O187": 2.095, "O177": 2.106, "O183": 2.686}, "iao_charge": 1.54, "iao_charge_in_the_clean_stack": 1.55}, {"atom": "O178", "bonds_angstrom": {"Hf95": 2.148, "Hf62": 2.196, "Hf67": 2.227}, "bond_angles_degrees": [90.5, 98.2, 166.2], "iao_charge": -0.84, "iao_charge_in_the_clean_stack": -0.86}, {"atom": "Hf80", "bonds_angstrom": {"O167": 1.974, "O156": 1.975, "O175": 2.07, "O143": 2.112, "O134": 2.226, "O163": 2.258}, "iao_charge": 1.54, "iao_charge_in_the_clean_stack": 1.56}], "distances_across_the_defect_angstrom": {"Hf73–Hf94": 3.26, "Hf68–Hf94": 3.58, "Hf73–Hf68": 3.7}, "new_bonds_angstrom": {"Hf64–O194": 2.26, "Hf73–O162": 2.3}, "broken_bonds_angstrom": {"Hf51–O122": 3.43, "Hf65–O178": 2.93, "Hf80–O194": 3.72, "Hf86–O162": 3.79, "Hf87–O161": 3.02}, "largest_move_of_a_host_atom_angstrom": {"within 5 Å": 1.33, "beyond": 0.52}, "hirshfeld_spins": {"Hf73": 0.32, "Hf94": 0.23, "Hf68": 0.11}, "hyperfine_couplings_MHz": [{"atom": "Hf73", "isotope": "Hf-177", "isotropic": 171.6, "principal_values": [152.5, 161.2, 201.2]}, {"atom": "Hf94", "isotope": "Hf-177", "isotropic": 67.9, "principal_values": [54.3, 58.4, 91.1]}, {"atom": "O162", "isotope": "O-17", "isotropic": -30.5, "principal_values": [-39.9, -26.1, -25.6]}, {"atom": "O128", "isotope": "O-17", "isotropic": -14.1, "principal_values": [-23.9, -9.4, -9.0]}], "localised_orbitals": [{"eV": 0.57, "spin": "up", "filling": 1.0, "share_on_the_near_atoms": 0.9, "largest_shares": {"Hf73": 0.27, "Hf94": 0.17, "O162": 0.08, "O128": 0.08}}], "included_correction_for_periodic_images_eV": 0.06, "near_atoms_angstrom": {"O162": [-0.14, -1.56, 0.29], "Hf73": [1.53, -0.12, 0.95], "Hf94": [-0.15, 2.01, -0.87], "Hf68": [-2.08, -0.72, 0.42], "O132": [1.74, 1.33, -0.63], "O128": [-1.97, 1.09, -0.63], "O113": [-1.76, -0.45, 2.46], "O173": [1.0, -0.68, 2.83], "O193": [2.15, -2.06, 1.1], "O136": [-0.26, 3.12, 0.75], "O157": [2.18, 1.63, 2.06], "O122": [-2.54, -2.13, -0.84], "Hf64": [0.59, -3.43, 0.51], "O197": [3.63, -0.02, 0.78], "O126": [-3.97, 0.26, 0.9], "O152": [0.22, 2.22, 3.44], "Hf82": [-1.65, 1.52, 3.47], "O150": [-0.51, 3.77, -1.65], "Se7": [-0.62, 1.06, -4.04], "O163": [-2.89, 2.38, 2.19], "O140": [-3.75, -2.14, 1.45], "Hf86": [-3.2, -3.78, -0.02], "O143": [-2.83, 4.08, 0.27], "Hf51": [-5.7, -1.65, 0.39], "O195": [-5.9, -0.44, -1.1], "O134": [-5.23, 3.04, 1.28], "Hf80": [-3.75, 4.47, 2.13], "O106": [-5.13, -3.5, -0.45], "O174": [5.75, -2.65, -0.02], "O156": [-2.24, 5.08, 3.25], "O175": [-4.11, -4.99, 1.61], "O189": [-6.34, -0.51, 2.05], "O139": [-6.03, -3.15, 2.09], "O167": [-5.24, 4.44, 3.43], "Hf62": [-5.63, -1.71, 6.18], "O144": [4.2, -2.78, 7.1], "O177": [3.56, -0.5, 8.28], "O183": [5.95, -0.8, 7.13], "Hf95": [-4.3, -3.11, 8.84], "Hf65": [4.61, -2.17, 9.0], "O178": [-6.14, -3.17, 7.74], "O125": [2.79, -2.74, 9.79], "O187": [5.7, -0.58, 9.81], "O190": [5.31, -3.68, 9.96], "Hf67": [6.4, -4.96, 8.89]}}, "higher_forms_without_the_electronic_search": {"HSE06": [{"eV_higher": 0.27, "net_spin_moment_mu_B": 1, "new_bonds_angstrom": {"Hf64–O194": 2.55}, "broken_bonds_angstrom": {"Hf80–O194": 3.26}}], "r²SCAN": [{"eV_higher": 0.17, "net_spin_moment_mu_B": 1, "new_bonds_angstrom": {"Hf64–O194": 2.62}, "broken_bonds_angstrom": {"Hf80–O194": 3.19}}]}}, {"charge": "0", "formation_energy_eV": {"HSE06": 6.47, "HISS": 6.62, "r²SCAN": 6.75}, "in_HSE06": {"net_spin_moment_mu_B": 0, "atoms": [{"atom": "Hf73", "bonds_angstrom": {"O173": 2.047, "O193": 2.057, "O132": 2.167, "O197": 2.196, "O157": 2.249, "O162": 2.263}, "iao_charge": 1.28, "iao_charge_in_the_clean_stack": 1.49}, {"atom": "Hf68", "bonds_angstrom": {"O122": 1.98, "O113": 2.082, "O162": 2.085, "O128": 2.107, "O126": 2.281}, "iao_charge": 1.28, "iao_charge_in_the_clean_stack": 1.56}, {"atom": "Hf94", "bonds_angstrom": {"O136": 1.98, "O150": 2.014, "O132": 2.034, "O128": 2.046}, "bond_angles_degrees": [77.9, 97.4, 99.2, 100.1, 121.7, 138.0], "iao_charge": 1.32, "iao_charge_in_the_clean_stack": 1.53}, {"atom": "Hf51", "bonds_angstrom": {"O195": 1.926, "O174": 2.053, "O189": 2.094, "O106": 2.102, "O140": 2.22, "O139": 2.379, "O126": 2.646}, "iao_charge": 1.56, "iao_charge_in_the_clean_stack": 1.57}, {"atom": "O122", "bonds_angstrom": {"Hf86": 1.938, "Hf68": 1.98}, "bond_angles_degrees": [120.1], "iao_charge": -0.75, "iao_charge_in_the_clean_stack": -0.77}, {"atom": "Hf80", "bonds_angstrom": {"O156": 1.984, "O167": 1.987, "O175": 2.06, "O143": 2.096, "O134": 2.213, "O163": 2.255}, "iao_charge": 1.53, "iao_charge_in_the_clean_stack": 1.56}, {"atom": "O194", "bonds_angstrom": {"Hf86": 2.065, "Hf52": 2.127, "Hf64": 2.346, "Hf63": 2.507}, "bond_angles_degrees": [88.9, 89.8, 96.2, 98.9, 124.0, 143.5], "iao_charge": -0.81, "iao_charge_in_the_clean_stack": -0.79}, {"atom": "Hf86", "bonds_angstrom": {"O122": 1.938, "O106": 2.014, "O194": 2.065, "O165": 2.087, "O140": 2.247, "O175": 2.31}, "iao_charge": 1.53, "iao_charge_in_the_clean_stack": 1.58}], "distances_across_the_defect_angstrom": {"Hf73–Hf94": 3.19, "Hf68–Hf94": 3.29, "Hf73–Hf68": 3.34}, "new_bonds_angstrom": {"Hf64–O194": 2.35, "Hf73–O162": 2.26}, "broken_bonds_angstrom": {"Hf51–O122": 3.38, "Hf80–O194": 3.67, "Hf86–O162": 3.61, "Hf87–O161": 3.0}, "largest_move_of_a_host_atom_angstrom": {"within 5 Å": 1.26, "beyond": 0.46}, "localised_orbitals": [{"eV": 0.81, "spin": "both", "filling": 1.0, "share_on_the_near_atoms": 0.9, "largest_shares": {"Hf73": 0.23, "Hf68": 0.19, "Hf94": 0.18, "O162": 0.06}}], "included_correction_for_periodic_images_eV": 0.0, "near_atoms_angstrom": {"Hf73": [1.46, -0.14, 0.89], "O162": [-0.11, -1.71, 0.42], "Hf68": [-1.82, -0.52, 0.36], "Hf94": [-0.13, 2.04, -0.82], "O132": [1.79, 1.38, -0.61], "O128": [-2.02, 1.26, -0.75], "O113": [-1.76, -0.42, 2.44], "O173": [1.01, -0.68, 2.82], "O193": [2.19, -2.05, 1.1], "O122": [-2.51, -1.99, -0.77], "O136": [-0.27, 3.21, 0.77], "O157": [2.16, 1.64, 2.07], "Hf64": [0.73, -3.56, 0.6], "O197": [3.65, -0.01, 0.79], "O126": [-3.89, 0.28, 0.88], "Hf82": [-1.65, 1.54, 3.44], "O152": [0.22, 2.25, 3.46], "O150": [-0.55, 3.83, -1.65], "O163": [-2.87, 2.42, 2.17], "O194": [-1.46, -4.28, 1.06], "O140": [-3.85, -2.13, 1.55], "Hf86": [-3.13, -3.64, 0.05], "O143": [-2.86, 4.12, 0.26], "Hf63": [-1.02, 5.03, -0.21], "Hf52": [-0.77, -5.0, 2.95], "Hf51": [-5.67, -1.62, 0.38], "O165": [-2.57, -5.19, -1.23], "O195": [-5.9, -0.42, -1.11], "O106": [-5.08, -3.47, -0.42], "O134": [-5.24, 3.07, 1.29], "Hf80": [-3.75, 4.49, 2.12], "O174": [5.79, -2.63, -0.03], "O156": [-2.24, 5.08, 3.26], "O189": [-6.31, -0.52, 2.04], "O175": [-4.13, -4.97, 1.64], "O139": [-6.07, -3.18, 2.13], "O167": [-5.24, 4.45, 3.44]}}, "higher_forms_without_the_electronic_search": {"HSE06": [{"eV_higher": 0.11, "net_spin_moment_mu_B": 0, "new_bonds_angstrom": {"Hf64–O194": 2.64}, "broken_bonds_angstrom": {"Hf80–O194": 3.16}}]}}], "to_add_to_HSE06's_formation_energies_eV": {"with O from amorphous HfO₂ that is in equilibrium with the element Hf": -5.25}, "agreement_of_the_functionals": {"formation_energies_of_one_sign": "3 of 3"}, "run_times": ["r²SCAN relaxation in our DFT code, 13 runs (209 to 210 atoms): 117 to 2,294 s each on 16 vCPUs (AMD EPYC, AMD EPYC 9755, Intel Xeon).", "search of the defect's forms with the learned potential PET-MAD, 2 runs (209 atoms): 277 to 347 s each on 16 vCPUs (AMD EPYC).", "r²SCAN single point with a search for lower states in our DFT code, 4 runs (209 to 210 atoms): 242 to 540 s each on 32 vCPUs (AMD EPYC).", "r²SCAN rough single points on the proposed forms in our DFT code (209 atoms): 164 s on 16 vCPUs (Intel Xeon).", "relaxations with a learned potential, and not DFT, 6 runs (209 atoms): 6 to 22 s each on one shared H100.", "HSE06 relaxation in our DFT code, 2 runs (210 to 420 atoms): 37 to 58 s each on one H200.", "HSE06 single point with a search for lower states in our DFT code (210 atoms): 66 s on one H200.", "HSE06 relaxation in our DFT code, 5 runs (209 atoms): 552 to 1,758 s each on 32 vCPUs (AMD EPYC, AMD EPYC 9755).", "HSE06 single point with a search for lower states in our DFT code, 5 runs (209 atoms): 1,257 to 3,857 s each on 32 vCPUs (AMD EPYC, Intel Xeon).", "HISS single point with a search for lower states in our DFT code, 3 runs (209 atoms): 1,727 to 2,195 s each on 32 vCPUs (AMD EPYC, Intel Xeon).", "HISS single point with a search for lower states in our DFT code (210 atoms): 122 s on one H200.", "TASK single point with a search for lower states in our DFT code, 4 runs (209 to 210 atoms): 364 to 514 s each on 32 vCPUs (AMD EPYC, Intel Xeon).", "HSE06 relaxation in our DFT code, 3 runs (419 atoms): 88 to 297 s each on one H100."]}